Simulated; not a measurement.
{"formula": "CePaSe2", "space_group": "R-3m", "property": "band gap", "method": {"name": "HSE06, without phonons or spin–orbit coupling", "program": "dft", "known_error": "In our tests HSE06 left no gap in two magnets that are measured to have one of about 1 eV or more."}, "notes": ["The calculation keeps the crystal's symmetry, so it could miss a gap that needs orbitals or charges to order, or atoms to pair.", "The remaining notes are on the crystal's structure and ground state.", "Few compounds of Pa have been made, so a missing competing phase is likelier than usual.", "r²SCAN leaves the 4f electron of trivalent Ce at the Fermi level, which can make an insulator a metal. A partly filled 4f shell has several states in r²SCAN, and a calculation can end in one that is up to 0.1 eV per atom above the lowest.", "A partly filled 5f shell has several states in r²SCAN, and a calculation can end in one that is up to 0.1 eV per atom above the lowest, with another gap and another ranking of the magnetic orders. In our tests, r²SCAN's volumes for metals with moments on uranium, plutonium or americium ran from 6% too small to 15% too large.", "The ground state's moments on protactinium are the spins alone, without the orbital moments that spin–orbit coupling brings. The real moments on protactinium, and their order, may be quite different, and in many such metals they vanish.", "DFT can miss strong correlation in the 5f bands of protactinium, so the real states at the Fermi level may be quite different.", "r²SCAN can give a metal moments that are too large, or that the real one lacks, and can choose the wrong order."], "caution": "The crystal's structure or ground state is in some doubt; see the notes after the results.", "structure": {"cell": {"a": 4.067, "c": 21.563}, "sites": [["Ce", "3a", 0, 0, 0], ["Pa", "3b", 0, 0, 0.5], ["Se", "6c", 0, 0, 0.2479]], "relaxed_in": "r²SCAN", "starting_structure": "a calculated one from the Alexandria database"}, "values": {"band_gap_eV": 0.0}, "ground_state": {"method": "r²SCAN", "program": "dft", "energy_above_hull_meV_per_atom": 16, "band_gap_eV": 0.0, "band_gap_with_spin_orbit_eV": 0.0, "magnetic_order": "ferrimagnetic"}, "notes_on_the_results": {"notes": ["Neither spin has a gap at the Fermi level in HSE06.", "The remaining notes are on the crystal's structure and ground state.", "A distortion to a lower symmetry strains the crystal by up to 1.1%, which is averaged out in the structure that is given."]}, "run_times": {"this_property": ["HSE06 single point with band energies, 2 runs (4 atoms, 147 k-points, bands at 12 k-points, spin-polarised): 3.9 to 13 min each on 16 vCPUs.", "PBEsol+U single point, 7 runs (4 atoms, 30 k-points, spin-polarised): 21 s to 4.7 min each on 4 vCPUs, summing to 14 min.", "PBEsol+U search for the lowest filling of the orbitals (4 atoms, 30 k-points, spin-polarised, light settings): 94 s on 4 vCPUs (Intel Xeon).", "PBEsol+U single point, with its SCF unconverged (4 atoms, 30 k-points, spin-polarised): 2.9 min on 4 vCPUs (Intel Xeon).", "HSE06 single point with band energies, with its SCF unconverged, 4 runs (4 atoms, 147 k-points, bands at 12 k-points, spin-polarised): 24 s to 1.9 min each on 16 vCPUs, summing to 4.3 min.", "Together these used 6.9 vCPU-hours."]}}